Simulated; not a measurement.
{"formula": "La5GeS5", "space_group": "C2/m", "property": "Bader charges", "method": {"name": "r²SCAN+rVV10, with Bader's analysis of the density", "program": "our DFT code", "known_error": "In our tests on over 100 crystals, our DFT code's and VASP's mean charges of an element differed by 0.01 e in the median, and by about 0.3 e at most, in perchlorates, where our DFT code's match a calculation with all the electrons."}, "notes": ["Sites are numbered by element in the order of the structure's list, and are given only where an element's atoms differ by 0.05 e or more.", "A Bader charge is not an oxidation state: in a salt it's usually smaller, and in an alloy it also counts how the atoms share the space.", "Our own script averages the atoms' charges, and gives any maximum of the density on a bond between two like atoms of a non-metal or metalloid to those atoms.", "Electrons between the atoms, as in an electride, count as an atom's unless the density has a maximum there."], "values": {"mean_charges_e": {"La": 1.74, "Ge": -1.83, "S": -1.37}, "charges_of_unlike_sites_e": {"La1": 1.65, "La2": 1.75, "La3": 1.77, "S1": -1.33, "S2": -1.39, "S3": -1.38}, "mean_basin_volumes_Å3": {"La": 22.5, "Ge": 34.4, "S": 33.5}}, "structure": {"cell": {"a": 13.336, "b": 5.916, "c": 8.45, "beta": 108.44}, "sites": [["La", "2a", 0, 0, 0], ["La", "4i", 0.3342, 0, 0.6623], ["La", "4i", 0.3391, 0, 0.1769], ["Ge", "2b", 0, 0.5, 0], ["S", "2d", 0, 0.5, 0.5], ["S", "4i", 0.1715, 0, 0.3303], ["S", "4i", 0.1752, 0, 0.8463]], "relaxed_in": "r²SCAN+rVV10", "starting_structure": "a calculated one from the Alexandria database"}, "ground_state": {"method": "r²SCAN+rVV10", "program": "our DFT code", "energy_above_hull_meV_per_atom": 80, "magnetic_order": "none"}, "run_times": {"this_property": ["Our DFT code, r²SCAN+rVV10 single point with Bader charges (11 atoms, 288 k-points): 19 s on 16 vCPUs (AMD EPYC)."]}}